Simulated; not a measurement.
{"formula": "Pb2TiF8", "space_group": "C2/m", "property": "Bader charges", "method": {"name": "r²SCAN, with Bader's analysis of the density", "program": "our DFT code", "known_error": "In our tests on over 100 crystals, our DFT code's and VASP's mean charges of an element differed by 0.01 e in the median, and by about 0.3 e at most, in perchlorates, where our DFT code's match a calculation with all the electrons."}, "notes": ["Sites are numbered by element in the order of the structure's list, and are given only where an element's atoms differ by 0.05 e or more.", "A Bader charge is not an oxidation state: in a salt it's usually smaller, and in an alloy it also counts how the atoms share the space.", "Our own script averages the atoms' charges, and gives any maximum of the density on a bond between two like atoms of a non-metal or metalloid to those atoms.", "The values leave out spin–orbit coupling.", "The remaining notes are on the crystal's structure and ground state.", "The gap of a halide in r²SCAN is typically 25 to 35% too narrow, by our tests."], "values": {"mean_charges_e": {"Pb": 1.66, "Ti": 2.55, "F": -0.73}, "charges_of_unlike_sites_e": {"F1": -0.69, "F2": -0.78, "F3": -0.73}, "mean_basin_volumes_Å3": {"Pb": 21.3, "Ti": 6.5, "F": 15.6}}, "structure": {"cell": {"a": 10.327, "b": 7.559, "c": 4.768, "beta": 109.07}, "sites": [["Pb", "4i", 0.3416, 0, 0.6532], ["Ti", "2a", 0, 0, 0], ["F", "4i", 0.1171, 0, 0.7805], ["F", "4i", 0.417, 0, 0.1854], ["F", "8j", 0.1119, 0.176, 0.2459]], "relaxed_in": "r²SCAN", "starting_structure": "a calculated one from the Alexandria database"}, "ground_state": {"method": "r²SCAN", "program": "our DFT code", "energy_above_hull_meV_per_atom": 0, "magnetic_order": "none"}, "run_times": {"this_property": ["Our DFT code, r²SCAN single point with Bader charges (11 atoms, 224 k-points): 12 s on 4 vCPUs (AMD EPYC)."]}}